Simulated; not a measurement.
{"formula": "Ti2IrAuAl2", "space_group": "P-6m2", "property": "magnetic moments under pressure", "method": {"name": "r²SCAN, from cells of slightly less and more volume with the shape and atoms relaxed, at 0 K", "program": "dft", "known_error": "In our tests of r²SCAN on three strongly magnetic metals, the net moment's fall with pressure was within 12% of the measured one in two of them, but three times too small in YFe₂, and in 29 crystals whose d ln m/d ln V was 1 or more, another meta-GGA found no magnetic order in half, and typically differed by a factor of two in the rest."}, "notes": ["The values leave out spin–orbit coupling.", "The remaining notes are on the crystal's structure and ground state.", "r²SCAN can give a metal moments that are too large, or that the real one lacks, and can choose the wrong order."], "structure": {"cell": {"a": 4.408, "c": 5.56}, "sites": [["Ti", "2g", 0, 0, 0.2308], ["Ir", "1c", "1/3", "2/3", 0], ["Au", "1f", "2/3", "1/3", 0.5], ["Al", "1d", "1/3", "2/3", 0.5], ["Al", "1e", "2/3", "1/3", 0]], "relaxed_in": "r²SCAN", "starting_structure": "a calculated one from the Open Quantum Materials Database"}, "values": {"log_moment_slope_with_log_volume": 2.05, "hydrostatic_bulk_modulus_GPa": 155}, "ground_state": {"method": "r²SCAN", "program": "dft", "energy_above_hull_meV_per_atom": 58, "magnetic_order": "antiferromagnetic"}, "notes_on_the_results": {"notes": ["With 2% less and more volume (steps of 0.02 in ln V), and the shape and atoms relaxed, in the same magnetic order, the pressure changes by +3.24 and −2.95 GPa, which is a bulk modulus of 155 GPa. Each 1% of volume changes a by 0.23% and c by 0.54%.", "The integral of the spin density's size, which is 0.21 μB per atom, changes by −4.16% when squeezed and by +4.04% when stretched, so d ln m/d ln V is 2.05."]}, "run_times": {"this_property": ["r²SCAN relaxation in a fixed cell, 5 runs (12 atoms, 605 k-points, spin-polarised, 3 steps): 19 to 52 s each on 16 vCPUs, summing to 3.1 min."]}}